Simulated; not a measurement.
{"formula": "Ti2W", "space_group": "I4/mmm", "property": "relaxed structure and formation energy", "method": {"name": "r²SCAN", "program": "dft", "known_error": "On alloys and other crystals with few anions or none in our tests, it missed measured formation enthalpies by 0.05 eV per atom and volumes by 1.5% on average. Its competing phases and elements may have used any of our builds. Put on one zero, their energies agreed within 0.13 meV per atom in nine of ten, but about one magnetic run in fifty ended in another state."}, "notes": ["A learned potential took the relaxation's first steps, and DFT finished it. No distortion of lower symmetry was looked for, except any that an order of spins or orbitals brings, so the crystal may be unstable against one.", "The values with spin–orbit coupling rest on a further run, with no atom moved and the spins started along c. All the others leave it out.", "The hull is built from a list of measured and predicted phases of these elements, in the same method. Most of those were relaxed by a learned potential and then loosely by DFT, which in a few left the potential's cell as it was.", "In our tests the cohesive energies of 22 transition metals missed by 0.4 eV per atom on average, and a compound carries its elements' errors in proportion.", "The states at the Fermi level are averaged over about 0.1 eV.", "The formation energy is relative to ω-Ti (lower in r²SCAN than its usual form) and bcc W."], "caution": "Some of these results are doubtful; see the notes after them.", "values": {"formation_energy_eV_per_atom": 0.061, "energy_above_hull_meV_per_atom": 97, "cohesive_energy_eV_per_atom": 5.72, "band_gap_eV": 0.0, "states_at_fermi_level_per_eV_per_atom": 1.15, "unenhanced_sommerfeld_coefficient_mJ_per_K2_per_mol_of_atoms": 2.71, "density_g_per_cm3": 9.3, "volume_Å3_per_atom": 16.64, "magnetic_order": "ferromagnetic", "kind_of_order_is_decided_in_this_method": true, "net_moment_μB_per_formula_unit": 1.06, "formation_energy_with_spin_orbit_eV_per_atom": 0.071, "band_gap_with_spin_orbit_eV": 0.0, "states_at_fermi_level_with_spin_orbit_per_eV_per_atom": 1.15, "dimensions_of_bonding": 3, "is_polar": false, "nearest_neighbours_Å": {"Ti–W": 2.71}, "neighbours": {"Ti": "5 W (4 at 2.71 and 1 at 3.35 Å) and 9 Ti (5 at 2.95 and 4 at 3.22 Å)", "W": "10 Ti (8 at 2.71 and 2 at 3.35 Å) and 4 W at 3.22 Å"}, "lowest_mixture_of_other_formulas": [{"formula": "Ti", "share_of_atoms": 0.583}, {"formula": "TiW4", "space_group": "R-3m", "share_of_atoms": 0.417, "formation_energy_eV_per_atom": -0.085, "structure_is_from": "our own calculations"}], "energy_above_that_mixture_meV_per_atom": 97}, "structure": {"cell": {"a": 3.219, "c": 9.639}, "sites": [["Ti", "4e", 0, 0, 0.3472], ["W", "2a", 0, 0, 0]], "relaxed_in": "r²SCAN", "before_relaxation": {"source": "a calculated one from the Open Quantum Materials Database", "space_group": "I4/mmm", "cell": {"a": 3.226, "c": 9.52}, "sites": [["Ti", "4e", 0, 0, 0.3456], ["W", "2a", 0, 0, 0]]}}, "notes_on_the_results": {"notes": ["Another structure of this formula, one from Alexandria in space group P-3m1, lies 51 meV per atom below the crystal. That structure has a formation energy of 0.010 eV per atom and 16.3 Å³ per atom, and is listed with 3 atoms in its primitive cell. On its own mesh of k-points, that structure's gap is zero in r²SCAN.", "DFT often gives a metal weak moments that the real one lacks, so this one's may not be real."]}, "run_times": {"relaxation_and_ground_state": ["The learned potential PET-MAD, first guess at the structure, which DFT may not use (3 atoms): 12 s on 4 vCPUs (AMD EPYC).", "r²SCAN single point, 9 runs: from 7 s (3 atoms, 800 k-points, light settings) to 58 s (12 atoms, 200 k-points, spin-polarised, light settings) on 4 vCPUs (Intel Xeon), summing to 2.7 min.", "r²SCAN single point, 2 runs (spin-polarised): 15 s (6 atoms, 2,250 k-points) and 16 s (12 atoms, 256 k-points, light settings) on 16 vCPUs (Intel Xeon).", "r²SCAN relaxation (3 atoms, 800 k-points, spin-polarised, 6 steps): 23 s on 4 vCPUs (Intel Xeon).", "r²SCAN relaxation, 3 runs (spin-polarised): from 16 s (3 atoms, 4,608 k-points, 6 steps) to 25 s (6 atoms, 2,250 k-points, 4 steps) on 16 vCPUs (Intel Xeon), summing to 57 s.", "r²SCAN single point, 4 runs (spin-polarised, light settings): from 41 s (3 atoms, 800 k-points) to 2.5 min (6 atoms, 400 k-points) on 4 vCPUs (Intel Xeon), summing to 6.1 min.", "r²SCAN single point with band energies (3 atoms, 4,500 k-points, bands at 348 k-points, spin-polarised): 6 s on 16 vCPUs (AMD EPYC).", "r²SCAN single point with density of states (3 atoms, 3,087 k-points, spin-polarised): 31 s on 4 vCPUs (Intel Xeon).", "r²SCAN+SOC single point with density of states (3 atoms, 3,087 k-points): 17 s on 16 vCPUs (Intel Xeon).", "Together these used 69 vCPU-minutes."]}}